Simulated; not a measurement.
{"formula": "RhPdAl2", "space_group": "P4/mmm", "property": "orbital make-up of the electronic states", "method": {"name": "r²SCAN, with Löwdin's projections of the states", "program": "our DFT code", "known_error": "In our tests on 61 crystals, our DFT code and VASP agreed within 0.05 eV on a centre and 1 point on a share nine times in ten, but another choice of orbitals often changes a share by 10 to 60% of itself, and typically moves a centre by 0.1 eV, or by 0.3 for an early metal's d and 0.7 for a metal's p."}, "notes": ["Our DFT code projects the states on free atoms' orbitals, made orthogonal by Löwdin's method, and our own script averages over energy, so counts and shares are approximate.", "A shell's centre is the mean energy of the middle 80% of its filled states, over all its element's atoms, and its marks are the means around their 10% and 90% points. Its count includes its share of the bonds, so a formally empty shell has one too.", "Energies are from the Fermi level, and states are counted down to −12 eV, or −17 for Al 3p. A shell may have gaps between its marks, so its centre is a mean and needn't be a level. Weight in a distant band can pull a mark far out, and the centre too.", "Densities of states are of both spins, and are converged to about 5%, except beside narrow peaks and in dips. Those at the Fermi level are averaged over about 0.1 eV, so beside a steep edge they take in its tail.", "The rest of the states lies in shells that aren't named, such as most elements' outer s, or in no orbital, as between the atoms. Most metals' empty p shells aren't projected on, so their neighbours' counts and shares take in part of that weight."], "structure": {"cell": {"a": 2.948, "c": 6.322}, "sites": [["Rh", "1a", 0, 0, 0], ["Pd", "1b", 0, 0, 0.5], ["Al", "2h", 0.5, 0.5, 0.2413]], "relaxed_in": "r²SCAN", "starting_structure": "a calculated one from the Alexandria database"}, "values": {"filled_shells": {"Rh 4d": {"electrons_per_atom": 8.5, "centre_eV": -3.46, "lower_mark_eV": -5.8, "upper_mark_eV": -1.8}, "Pd 4d": {"electrons_per_atom": 9.4, "centre_eV": -4.23, "lower_mark_eV": -6.2, "upper_mark_eV": -2.4}, "Al 3p": {"electrons_per_atom": 2.1, "centre_eV": -4.62, "lower_mark_eV": -8.1, "upper_mark_eV": -1.1}}, "states_at_the_fermi_level_per_eV_per_atom": 0.27, "mean_states_per_eV_per_atom_in_ranges_from_the_fermi_level": {"−1.5 to 0 eV": 0.27, "−0.3 to 0 eV": 0.33, "0 to 0.3 eV": 0.35, "0 to 1.5 eV": 0.33}, "shares_at_the_fermi_level_percent": {"Al 3p": 39, "Rh 4d": 27, "Pd 4d": 19, "the rest": 14}, "states_at_the_fermi_level_per_eV_per_atom_of_its_element": {"Rh 4d": 0.29, "Pd 4d": 0.2, "Al 3p": 0.21}}, "ground_state": {"method": "r²SCAN", "program": "our DFT code", "energy_above_hull_meV_per_atom": 39, "magnetic_order": "none"}, "notes_on_the_results": {"notes": ["Within 1.5 eV of the Fermi level the density of states, per eV and atom and averaged over about 0.1 eV, is highest (0.46) at +0.35 eV. It stays above half of that from −1.08 to +1.38 eV. Within 1.5 eV of the Fermi level it is lowest (0.17) at −1.30 eV."]}, "run_times": {"this_property": ["Our DFT code, r²SCAN single point with density of states (4 atoms, 864 k-points, 5,324-point k-mesh for the density of states): 16 s on 4 vCPUs (AMD EPYC)."]}}